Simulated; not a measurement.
{"formula": "Li4CrPaO6", "space_group": "C2", "property": "magnetic ground state among collinear orders", "method": {"name": "r²SCAN+U (U = 1 eV on Cr)", "program": "dft", "known_error": "On oxides and halides with a U in our tests, it told rightly whether a magnet has a net moment or is an antiferromagnet in 158 of 184, missed measured ordered moments by 0.3 μB on average, and gave an order to 10 of 11 that really have none."}, "notes": ["The moments are spins alone, and a site's is that within a sphere whose radius is about 0.4 of its atom's shortest bond.", "The values with spin–orbit coupling rest on a further run, with no atom moved and the spins started along c. All the others leave it out.", "Few compounds of Pa have been made, so a missing competing phase is likelier than usual.", "In our tests on oxides, the gap in r²SCAN with a U missed measured ones by 0.5 eV on average, and was about as often too wide as too narrow."], "caution": "Some of these results are doubtful; see the notes after them.", "structure": {"cell": {"a": 5.272, "b": 9.497, "c": 5.114, "beta": 106.07}, "sites": [["Li", "2a", 0, 0, 0], ["Li", "2a", 0, 0.2733, 0], ["Li", "2a", 0, 0.5843, 0], ["Li", "2b", 0, 0.4585, 0.5], ["Cr", "2b", 0, 0.1219, 0.5], ["Pa", "2b", 0, 0.7915, 0.5], ["O", "4c", 0.2179, 0.2748, 0.7284], ["O", "4c", 0.2194, 0.9688, 0.7324], ["O", "4c", 0.246, 0.1257, 0.2634]], "relaxed_in": "r²SCAN+U (U = 1 eV on Cr)", "starting_structure": "a calculated one from the Open Quantum Materials Database"}, "values": {"magnetic_order": "antiferromagnetic", "kind_of_order_is_decided_in_this_method": false, "net_moment_μB_per_formula_unit": 0.0, "site_moments_μB": {"Cr": [2.41, -2.41]}, "with_spin_orbit": {"sizes_of_spin_moments_μB": {"Cr": 2.41}}, "without_it_on_the_same_k_points": {"sizes_of_spin_moments_μB": {"Cr": 2.41}}, "list_of_orders": [{"order": "the ground state's order (spins opposed in none of the Cr–Cr pairs at 5.11 Å, all at 5.27 Å and half at 5.43 Å)", "energy_meV_per_magnetic_atom": -0.4}, {"order": "spins opposed in all of the Cr–Cr pairs at 5.11 Å, all at 5.27 Å and half at 5.43 Å", "energy_meV_per_magnetic_atom": -0.3}, {"order": "spins opposed in all of the Cr–Cr pairs at 5.11 Å, none at 5.27 Å and none at 5.43 Å", "energy_meV_per_magnetic_atom": -0.2}, {"order": "spins opposed in all of the Cr–Cr pairs at 5.11 Å, none at 5.27 Å and all at 5.43 Å", "energy_meV_per_magnetic_atom": -0.1}, {"order": "parallel spins", "energy_meV_per_magnetic_atom": 0}]}, "ground_state": {"method": "r²SCAN+U", "program": "dft", "energy_above_hull_meV_per_atom": 36}, "notes_on_the_results": {"notes": ["By their coarse meshes of k-points, the list's energies can be several meV off.", "The lowest orders that were compared lie within 1 meV per magnetic atom of each other, so in this method the crystal would order only below about 10 K, if at all, unless other pairs of spins couple more strongly.", "The magnetic order is undecided, since the lowest states are too close to rank with confidence. One of them has a net moment of 3.0 μB per formula unit, and the values are for another. Spins are parallel out to 5.11 Å, and opposed in all of the Cr–Cr pairs at 5.27 Å and in half at 5.43 Å. The spins form alternating (110) layers, 4.5 Å apart.", "This is the lowest state found from seven collinear starts. The list's distances and energies, per Cr, are from rougher runs with fewer k-points, on the structure relaxed from parallel spins. With the full k-points, and relaxed only where that promised a gain, this state lies 0.4 meV per Cr below parallel spins. Relaxing this order promised next to no gain, so its structure is the one to which the parallel start relaxed. The gap depends on the order: in r²SCAN+U and on the same k-points, another state, with a net moment of 3.0 μB per formula unit, has a gap that is 0.10 eV narrower. In the rougher runs, an opposed order at −0.1 meV per Cr has a gap in r²SCAN+U that is 0.16 eV wider than parallel spins'. The list leaves out further states, from +0.1 up."]}}